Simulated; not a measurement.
{"formula": "Y2MnCrO6", "space_group": "P2_1/c", "property": "lattice thermal conductivity", "of": {"temperature_K": 300}, "method": {"name": "harmonic phonons by finite displacements in r²SCAN+U", "program": "Our DFT code for the forces and phonopy 4.13 for the interpolation, with our own scripts for the force constants and sums", "known_error": "In our tests of r²SCAN, 11 of 136 crystals with a measured structure had an imaginary mode, and in 7 crystals whose lowest mode was at 20i to 73i cm⁻¹, VASP's lay within 9 cm⁻¹ of it."}, "notes": ["Its magnetic state has less symmetry than its space group, as has any distortion that comes with it, which can split modes, and where it makes two kinds of one named point, the softer is listed.", "Wavevectors q are in the reciprocal axes of the conventional cell.", "The remaining notes are on the crystal's structure and ground state.", "In our tests on oxides, the gap in r²SCAN with a U missed measured ones by 0.5 eV on average, and was about as often too wide as too narrow.", "r²SCAN+U can choose the wrong magnetic order, or give one to a crystal that really has none."], "values": {"conductivity_W_per_m_K": null}, "structure": {"cell": {"a": 5.291, "b": 5.679, "c": 9.047, "beta": 125.21}, "sites": [["Y", "4e", 0.2696, 0.0741, 0.7506], ["Mn", "2a", 0, 0, 0], ["Cr", "2d", 0.5, 0, 0.5], ["O", "4e", 0.1359, 0.0373, 0.2445], ["O", "4e", 0.2534, 0.6838, 0.0568], ["O", "4e", 0.3649, 0.1953, 0.0524]], "relaxed_in": "r²SCAN+U (U = 1.7 eV on Mn and 1 eV on Cr)", "starting_structure": "a calculated one from the Materials Project"}, "ground_state": {"method": "r²SCAN+U", "program": "our DFT code", "energy_above_hull_meV_per_atom": 26, "magnetic_order": "antiferromagnetic"}, "notes_on_the_results": {"notes": ["No conductivity was calculated, since the Boltzmann equation needs every phonon to be real.", "There are imaginary modes at 1 of the 9 wavevectors that were calculated. The lowest calculated mode is 36i cm⁻¹ at q = (0, 1/3, 0). It has 41% of its kinetic energy on Y, 33% on O, 15% on Cr and 11% on Mn, and moves the atoms mostly along a. O moves furthest. So the crystal would distort at 0 K, unless zero-point motion prevents it. Heat can make such a structure stable, which harmonic phonons can't show.", "The remaining notes are on the crystal's structure and ground state.", "Another structure of this formula, one from the Materials Project in space group P2_1/c too but with its atoms arranged differently, lies 17 meV per atom below the crystal."]}, "run_times": {"this_property": ["Our DFT code, r²SCAN+U single point, 334 runs (spin-polarised): from 61 s (40 atoms, 4×4×4 k-mesh) to 9.1 min (120 atoms, 20 k-points) on 16 vCPUs, summing to 19 h.", "Our DFT code, PBEsol+U single point, 3 runs (40 atoms, spin-polarised): from 19 s (3×3×3 k-mesh) to 46 s (100 k-points) on 16 vCPUs (AMD EPYC), summing to 91 s.", "Our DFT code, PBEsol+U search for the lowest filling of the orbitals (40 atoms, 9 k-points, spin-polarised, light settings): 25 s on 4 vCPUs (AMD EPYC).", "Our DFT code, PBEsol+U relaxation (40 atoms, 3×3×3 k-mesh, spin-polarised, 6 steps): 35 s on 16 vCPUs (AMD EPYC).", "Our DFT code, PBEsol+U single point with band energies, 3 runs (40 atoms, 100 k-points, spin-polarised): from 98 s (bands at 27 k-points) to 2.2 min (bands at 68 k-points) on 16 vCPUs (AMD EPYC), summing to 5.6 min.", "Our DFT code, PBEsol+U DFPT permittivity and Born charges with their ground state (40 atoms, 60 k-points, 96-point k-mesh for the field's response in a reduced basis, spin-polarised): 16 min on 32 vCPUs (AMD EPYC).", "phonopy, phonon spectrum and thermal properties from given force constants (20 atoms): 5 s on 4 vCPUs (AMD EPYC).", "phonopy, phonon density of states from given force constants (20 atoms): 4 s on 4 vCPUs (AMD EPYC).", "Together these used 319 vCPU-hours."]}}